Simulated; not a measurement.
{"material": "amorphous Ga₀.₉La₀.₁O₁.₂₉N₀.₁₄ on 4H-SiC", "family": "amorphous insulators on GaN and silicon carbide", "design": {"channel": "4H-SiC", "host": "Ga", "guest": "La", "share": 0.1, "nitrogen": 0.1}, "what": "one periodic stack of amorphous Ga₀.₉La₀.₁O₁.₂₉N₀.₁₄ and 4H-SiC(0001), with two interfaces", "formula": "Ga43La5C120H24N8O72Si120", "method": "Quenched from the melt with the learned potential PET-MAD, and partly relaxed in r²SCAN with the channel's inner planes held. The barriers use this stack's line-up, HSE06 edges for the channel, and dielectric-dependent PBE0 edges for the vibrating glass. The channel is two mirrored halves, whose backs are capped with hydrogen and face each other across a gap.", "check_against_measurements": {"summary": "Barriers for holes were compared with 18 photoemission values from three groups, mostly of simple oxides on GaN. A change of insulator within one group's values was 0.63 eV off, against 1.03 eV for predicting no change, but among the metal oxides alone it was hardly better than predicting no change. Barriers for electrons failed the same check (1.6 eV off, no better than no change), and oxynitrides, the interface's own dipole and the other properties are unchecked.", "properties": {"barrier for holes": {"bar": "missed, with an error in a change of 0.63 eV, where 0.5 was allowed and predicting no change gives 1.03", "least_change_taken_as_resolved": "0.65 eV"}}, "failed": {"barrier for electrons": "an error in a change of 1.63 eV, against a bar of 0.50 and 1.60 for predicting no change"}}, "known_limit": "Against 12 measured cases on GaN and SiC, ten of this method's conduction edges were within about 0.8 eV, as often high as low. MgO's was about 3 eV too low, and that of an oxide of Al and Ti 1.5 eV too high. So a change in the barrier for electrons between insulators was no better than predicting none.", "caveats": ["By our own rule, a cell is partly crystallised if its cations' strongest Bragg peak is over half a perfect crystal's. Glassy ones have 0.15 to 0.4 of it, and some lie between.", "The hybrid's gaps of these glasses can miss those of real films by about 2 eV either way. Silica's is 9.9 eV against a measured 8.9 (Afanas'ev and Stesmans, 2000), and MgO's barriers on GaN are 2.3 eV for holes and 0.1 for electrons, against a measured 1.2 and 2.8 (Supardan and colleagues, 2019)."], "quench_ps": 13.8, "partly_crystallised": false, "strongest_bragg_peak_of_the_cations": 0.186, "barriers_ev": {"electrons": -1.507, "holes": 2.868}, "r2scan_gap_at_one_k_point_ev": 1.247, "largest_force_left_ev_angstrom": 0.066, "structure_from_learned_potential": {"lattice_angstrom": [[9.228, 5.328, 0.0], [-9.228, 5.328, 0.0], [0.0, 0.0, 46.738]], "sites_fractional": [["Si", 0.0044, 0.5001, 0.589], ["Si", 0.1651, 0.8317, 0.586], ["Si", 0.9965, 0.9945, 0.5886], ["Si", 0.165, 0.329, 0.5863], ["Si", 0.3346, 0.6706, 0.5867], ["Si", 0.3319, 0.17, 0.5851], ["Si", 0.4962, 0.4991, 0.5863], ["Si", 0.6642, 0.8326, 0.5876], ["Si", 0.4982, 0.0038, 0.5846], ["Si", 0.666, 0.3347, 0.5876], ["Si", 0.8328, 0.6665, 0.5866], ["Si", 0.8293, 0.1631, 0.5858], ["C", 0.166, 0.6659, 0.5731], ["C", 0.3304, 0.0011, 0.5722], ["C", 0.1624, 0.1624, 0.5728], ["C", 0.3309, 0.5, 0.5733], ["C", 0.5005, 0.8362, 0.573], ["C", 0.4998, 0.3347, 0.5726], ["C", 0.6647, 0.666, 0.5734], ["C", 0.8323, 0.9977, 0.5735], ["C", 0.6662, 0.1689, 0.5725], ["C", 0.8358, 0.5002, 0.5743], ["C", 0.9984, 0.8318, 0.5732], ["C", 0.9985, 0.3316, 0.5739], ["Si", 0.166, 0.6661, 0.5328], ["Si", 0.3326, 0.0001, 0.5322], ["Si", 0.1653, 0.1654, 0.5326], ["Si", 0.3328, 0.4999, 0.5328], ["Si", 0.5003, 0.8337, 0.5326], ["Si", 0.5003, 0.3337, 0.5325], ["Si", 0.6662, 0.6665, 0.5329], ["Si", 0.8333, 0.9994, 0.533], ["Si", 0.6668, 0.1675, 0.5324], ["Si", 0.8342, 0.5001, 0.5334], ["Si", 0.9995, 0.8331, 0.5328], ["Si", 0.9997, 0.3334, 0.533], ["C", 0.1667, 0.5, 0.5191], ["C", 0.3333, 0.8333, 0.5191], ["C", 0.1667, 1.0, 0.5191], ["C", 0.3333, 0.3333, 0.5191], ["C", 0.5, 0.6667, 0.5191], ["C", 0.5, 0.1667, 0.5191], ["C", 0.6667, 0.5, 0.5191], ["C", 0.8333, 0.8333, 0.5191], ["C", 0.6667, 1.0, 0.5191], ["C", 0.8333, 0.3333, 0.5191], ["C", 0.0, 0.6667, 0.5191], ["C", 0.0, 0.1667, 0.5191], ["Si", 0.1667, 0.5, 0.4786], ["Si", 0.3333, 0.8333, 0.4786], ["Si", 0.1667, 1.0, 0.4786], ["Si", 0.3333, 0.3333, 0.4786], ["Si", 0.5, 0.6667, 0.4786], ["Si", 0.5, 0.1667, 0.4786], ["Si", 0.6667, 0.5, 0.4786], ["Si", 0.8333, 0.8333, 0.4786], ["Si", 0.6667, 1.0, 0.4786], ["Si", 0.8333, 0.3333, 0.4786], ["Si", 0.0, 0.6667, 0.4786], ["Si", 0.0, 0.1667, 0.4786], ["C", 0.1667, 0.6667, 0.4651], ["C", 0.3333, 0.0, 0.4651], ["C", 0.1667, 0.1667, 0.4651], ["C", 0.3333, 0.5, 0.4651], ["C", 0.5, 0.8333, 0.4651], ["C", 0.5, 0.3333, 0.4651], ["C", 0.6667, 0.6667, 0.4651], ["C", 0.8333, 0.0, 0.4651], ["C", 0.6667, 0.1667, 0.4651], ["C", 0.8333, 0.5, 0.4651], ["C", 0.0, 0.8333, 0.4651], ["C", 0.0, 0.3333, 0.4651], ["Si", 0.1667, 0.6667, 0.4247], ["Si", 0.3333, 0.0, 0.4247], ["Si", 0.1667, 0.1667, 0.4247], ["Si", 0.3333, 0.5, 0.4247], ["Si", 0.5, 0.8333, 0.4247], ["Si", 0.5, 0.3333, 0.4247], ["Si", 0.6667, 0.6667, 0.4247], ["Si", 0.8333, 0.0, 0.4247], ["Si", 0.6667, 0.1667, 0.4247], ["Si", 0.8333, 0.5, 0.4247], ["Si", 0.0, 0.8333, 0.4247], ["Si", 0.0, 0.3333, 0.4247], ["C", 1.0, 0.5, 0.4114], ["C", 0.1667, 0.8333, 0.4114], ["C", 0.0, 0.0, 0.4114], ["C", 0.1667, 0.3333, 0.4114], ["C", 0.3333, 0.6667, 0.4114], ["C", 0.3333, 0.1667, 0.4114], ["C", 0.5, 0.5, 0.4114], ["C", 0.6667, 0.8333, 0.4114], ["C", 0.5, 1.0, 0.4114], ["C", 0.6667, 0.3333, 0.4114], ["C", 0.8333, 0.6667, 0.4114], ["C", 0.8333, 0.1667, 0.4114], ["Si", 1.0, 0.5, 0.3709], ["Si", 0.1667, 0.8333, 0.3709], ["Si", 0.0, 0.0, 0.3709], ["Si", 0.1667, 0.3333, 0.3709], ["Si", 0.3333, 0.6667, 0.3709], ["Si", 0.3333, 0.1667, 0.3709], ["Si", 0.5, 0.5, 0.3709], ["Si", 0.6667, 0.8333, 0.3709], ["Si", 0.5, 1.0, 0.3709], ["Si", 0.6667, 0.3333, 0.3709], ["Si", 0.8333, 0.6667, 0.3709], ["Si", 0.8333, 0.1667, 0.3709], ["C", 0.1667, 0.6667, 0.3574], ["C", 0.3333, 0.0, 0.3574], ["C", 0.1667, 0.1667, 0.3574], ["C", 0.3333, 0.5, 0.3574], ["C", 0.5, 0.8333, 0.3574], ["C", 0.5, 0.3333, 0.3574], ["C", 0.6667, 0.6667, 0.3574], ["C", 0.8333, 0.0, 0.3574], ["C", 0.6667, 0.1667, 0.3574], ["C", 0.8333, 0.5, 0.3574], ["C", 0.0, 0.8333, 0.3574], ["C", 0.0, 0.3333, 0.3574], ["H", 0.1667, 0.6667, 0.3345], ["H", 0.3333, 0.0, 0.3345], ["H", 0.1667, 0.1667, 0.3345], ["H", 0.3333, 0.5, 0.3345], ["H", 0.5, 0.8333, 0.3345], ["H", 0.5, 0.3333, 0.3345], ["H", 0.6667, 0.6667, 0.3345], ["H", 0.8333, 0.0, 0.3345], ["H", 0.6667, 0.1667, 0.3345], ["H", 0.8333, 0.5, 0.3345], ["H", 0.0, 0.8333, 0.3345], ["H", 0.0, 0.3333, 0.3345], ["Si", 0.0003, 0.5053, 0.9993], ["Si", 0.1722, 0.8398, 0.0012], ["Si", 0.0027, 0.0036, 0.9991], ["Si", 0.1673, 0.3415, 0.9984], ["Si", 0.3343, 0.6684, 0.9999], ["Si", 0.3378, 0.1719, 0.999], ["Si", 0.4994, 0.5, 0.0001], ["Si", 0.6629, 0.8329, 0.9994], ["Si", 0.5037, 0.0047, 0.0019], ["Si", 0.6711, 0.3364, 0.9989], ["Si", 0.831, 0.6682, 0.9985], ["Si", 0.8354, 0.1696, 0.0015], ["C", 0.1683, 0.6698, 0.0131], ["C", 0.3355, 0.0055, 0.0139], ["C", 0.1698, 0.1725, 0.0117], ["C", 0.3341, 0.5027, 0.0133], ["C", 0.4986, 0.8341, 0.0138], ["C", 0.503, 0.3346, 0.0131], ["C", 0.6661, 0.6678, 0.0131], ["C", 0.8339, 0.0001, 0.0135], ["C", 0.6698, 0.1712, 0.014], ["C", 0.8345, 0.5033, 0.0133], ["C", 0.0013, 0.8351, 0.0125], ["C", 0.0012, 0.3388, 0.0132], ["Si", 0.1667, 0.6668, 0.0538], ["Si", 0.3334, 0.0012, 0.0542], ["Si", 0.1674, 0.1681, 0.053], ["Si", 0.3334, 0.5004, 0.0537], ["Si", 0.4997, 0.8329, 0.054], ["Si", 0.5006, 0.3334, 0.0535], ["Si", 0.6668, 0.6668, 0.0534], ["Si", 0.8334, 0.9995, 0.0537], ["Si", 0.6675, 0.168, 0.0541], ["Si", 0.8333, 0.5004, 0.0535], ["Si", 0.9996, 0.8333, 0.0534], ["Si", 0.0004, 0.3346, 0.0537], ["C", 0.1667, 0.5, 0.0672], ["C", 0.3333, 0.8333, 0.0672], ["C", 0.1667, 1.0, 0.0672], ["C", 0.3333, 0.3333, 0.0672], ["C", 0.5, 0.6667, 0.0672], ["C", 0.5, 0.1667, 0.0672], ["C", 0.6667, 0.5, 0.0672], ["C", 0.8333, 0.8333, 0.0672], ["C", 0.6667, 1.0, 0.0672], ["C", 0.8333, 0.3333, 0.0672], ["C", 0.0, 0.6667, 0.0672], ["C", 0.0, 0.1667, 0.0672], ["Si", 0.1667, 0.5, 0.1077], ["Si", 0.3333, 0.8333, 0.1077], ["Si", 0.1667, 1.0, 0.1077], ["Si", 0.3333, 0.3333, 0.1077], ["Si", 0.5, 0.6667, 0.1077], ["Si", 0.5, 0.1667, 0.1077], ["Si", 0.6667, 0.5, 0.1077], ["Si", 0.8333, 0.8333, 0.1077], ["Si", 0.6667, 1.0, 0.1077], ["Si", 0.8333, 0.3333, 0.1077], ["Si", 0.0, 0.6667, 0.1077], ["Si", 0.0, 0.1667, 0.1077], ["C", 0.1667, 0.6667, 0.1212], ["C", 0.3333, 0.0, 0.1212], ["C", 0.1667, 0.1667, 0.1212], ["C", 0.3333, 0.5, 0.1212], ["C", 0.5, 0.8333, 0.1212], ["C", 0.5, 0.3333, 0.1212], ["C", 0.6667, 0.6667, 0.1212], ["C", 0.8333, 0.0, 0.1212], ["C", 0.6667, 0.1667, 0.1212], ["C", 0.8333, 0.5, 0.1212], ["C", 0.0, 0.8333, 0.1212], ["C", 0.0, 0.3333, 0.1212], ["Si", 0.1667, 0.6667, 0.1616], ["Si", 0.3333, 0.0, 0.1616], ["Si", 0.1667, 0.1667, 0.1616], ["Si", 0.3333, 0.5, 0.1616], ["Si", 0.5, 0.8333, 0.1616], ["Si", 0.5, 0.3333, 0.1616], ["Si", 0.6667, 0.6667, 0.1616], ["Si", 0.8333, 0.0, 0.1616], ["Si", 0.6667, 0.1667, 0.1616], ["Si", 0.8333, 0.5, 0.1616], ["Si", 0.0, 0.8333, 0.1616], ["Si", 0.0, 0.3333, 0.1616], ["C", 1.0, 0.5, 0.175], ["C", 0.1667, 0.8333, 0.175], ["C", 0.0, 0.0, 0.175], ["C", 0.1667, 0.3333, 0.175], ["C", 0.3333, 0.6667, 0.175], ["C", 0.3333, 0.1667, 0.175], ["C", 0.5, 0.5, 0.175], ["C", 0.6667, 0.8333, 0.175], ["C", 0.5, 1.0, 0.175], ["C", 0.6667, 0.3333, 0.175], ["C", 0.8333, 0.6667, 0.175], ["C", 0.8333, 0.1667, 0.175], ["Si", 1.0, 0.5, 0.2155], ["Si", 0.1667, 0.8333, 0.2155], ["Si", 0.0, 0.0, 0.2155], ["Si", 0.1667, 0.3333, 0.2155], ["Si", 0.3333, 0.6667, 0.2155], ["Si", 0.3333, 0.1667, 0.2155], ["Si", 0.5, 0.5, 0.2155], ["Si", 0.6667, 0.8333, 0.2155], ["Si", 0.5, 1.0, 0.2155], ["Si", 0.6667, 0.3333, 0.2155], ["Si", 0.8333, 0.6667, 0.2155], ["Si", 0.8333, 0.1667, 0.2155], ["C", 0.1667, 0.6667, 0.229], ["C", 0.3333, 0.0, 0.229], ["C", 0.1667, 0.1667, 0.229], ["C", 0.3333, 0.5, 0.229], ["C", 0.5, 0.8333, 0.229], ["C", 0.5, 0.3333, 0.229], ["C", 0.6667, 0.6667, 0.229], ["C", 0.8333, 0.0, 0.229], ["C", 0.6667, 0.1667, 0.229], ["C", 0.8333, 0.5, 0.229], ["C", 0.0, 0.8333, 0.229], ["C", 0.0, 0.3333, 0.229], ["H", 0.1667, 0.6667, 0.2519], ["H", 0.3333, 0.0, 0.2519], ["H", 0.1667, 0.1667, 0.2519], ["H", 0.3333, 0.5, 0.2519], ["H", 0.5, 0.8333, 0.2519], ["H", 0.5, 0.3333, 0.2519], ["H", 0.6667, 0.6667, 0.2519], ["H", 0.8333, 0.0, 0.2519], ["H", 0.6667, 0.1667, 0.2519], ["H", 0.8333, 0.5, 0.2519], ["H", 0.0, 0.8333, 0.2519], ["H", 0.0, 0.3333, 0.2519], ["O", 0.2309, 0.4925, 0.7984], ["O", 0.2354, 0.4524, 0.6655], ["O", 0.6803, 0.3441, 0.9636], ["O", 0.1783, 0.1784, 0.6723], ["O", 0.0272, 0.4719, 0.8427], ["O", 0.3511, 0.273, 0.8086], ["Ga", 0.357, 0.9852, 0.9447], ["La", 0.7397, 0.4422, 0.8491], ["O", 0.0434, 0.2065, 0.8224], ["Ga", 0.3609, 0.6134, 0.7696], ["Ga", 0.1636, 0.9204, 0.894], ["O", 0.084, 0.3477, 0.7175], ["Ga", 0.8306, 0.9946, 0.9514], ["O", 0.4714, 0.9239, 0.8323], ["O", 0.497, 0.725, 0.6806], ["O", 0.9648, 0.1823, 0.7664], ["Ga", 0.4945, 0.5224, 0.8922], ["O", 0.7304, 0.9401, 0.864], ["O", 0.5637, 0.996, 0.6683], ["O", 0.9972, 0.0058, 0.9642], ["Ga", 0.28, 0.8678, 0.828], ["O", 0.8692, 0.8584, 0.8224], ["O", 0.4845, 0.3832, 0.6712], ["Ga", 0.562, 0.8796, 0.8038], ["O", 0.009, 0.8157, 0.6786], ["O", 0.9127, 0.5195, 0.7191], ["N", 0.1154, 0.5, 0.9053], ["O", 0.4072, 0.508, 0.7168], ["O", 0.345, 0.1608, 0.9632], ["Ga", 0.0944, 0.1984, 0.7385], ["O", 0.1814, 0.8461, 0.9651], ["Ga", 0.9254, 0.2672, 0.842], ["O", 0.0046, 0.521, 0.9636], ["O", 0.329, 0.1717, 0.621], ["O", 0.8175, 0.7066, 0.759], ["Ga", 0.6521, 0.4883, 0.6411], ["La", 0.5657, 0.0228, 0.8789], ["Ga", 0.6732, 0.1795, 0.6407], ["O", 0.262, 0.3421, 0.9141], ["O", 0.1759, 0.8399, 0.621], ["O", 0.8117, 0.1523, 0.621], ["Ga", 0.7014, 0.7761, 0.8461], ["O", 0.6179, 0.403, 0.7398], ["Ga", 0.1964, 0.5872, 0.6457], ["Ga", 0.6345, 0.8732, 0.6584], ["O", 0.9867, 0.9792, 0.6235], ["O", 0.5851, 0.7224, 0.8139], ["O", 0.6729, 0.171, 0.7532], ["Ga", 0.5319, 0.573, 0.6844], ["O", 0.0277, 0.5003, 0.6239], ["Ga", 0.0703, 0.5221, 0.8042], ["N", 0.6646, 0.3354, 0.6243], ["Ga", 0.322, 0.0061, 0.6355], ["O", 0.7698, 0.2447, 0.8216], ["Ga", 0.6716, 0.6491, 0.7888], ["Ga", 0.9897, 0.8691, 0.7476], ["O", 0.3143, 0.0068, 0.6748], ["Ga", 0.3755, 0.2682, 0.9287], ["Ga", 0.3171, 0.3249, 0.6464], ["Ga", 0.9057, 0.0323, 0.8841], ["O", 0.1614, 0.7233, 0.8009], ["O", 0.6473, 0.6113, 0.8657], ["Ga", 0.2392, 0.7946, 0.7636], ["O", 0.0414, 0.018, 0.7207], ["Ga", 0.499, 0.7917, 0.9405], ["N", 0.211, 0.6798, 0.6842], ["Ga", 0.0469, 0.6881, 0.6997], ["O", 0.4382, 0.8989, 0.9189], ["Ga", 0.1424, 0.0083, 0.687], ["Ga", 0.2545, 0.5321, 0.7019], ["Ga", 0.8696, 0.8157, 0.6499], ["Ga", 0.2552, 0.5046, 0.9361], ["Ga", 0.9379, 0.0459, 0.7978], ["O", 0.8383, 0.1671, 0.9665], ["N", 0.5575, 0.4067, 0.9119], ["O", 0.3445, 0.685, 0.6212], ["N", 0.6585, 0.8383, 0.9629], ["Ga", 0.2608, 0.1106, 0.7872], ["O", 0.7839, 0.256, 0.6747], ["O", 0.3174, 0.4345, 0.8579], ["O", 0.1921, 0.9765, 0.8269], ["O", 0.825, 0.664, 0.6219], ["La", 0.8646, 0.3133, 0.9271], ["O", 0.8218, 0.0573, 0.9158], ["Ga", 0.1721, 0.3857, 0.8837], ["O", 0.7339, 0.2639, 0.8827], ["O", 0.3348, 0.6674, 0.9639], ["La", 0.9771, 0.2018, 0.6599], ["O", 0.0223, 0.9522, 0.8775], ["O", 0.6608, 0.8239, 0.6222], ["O", 0.722, 0.5161, 0.8005], ["O", 0.1635, 0.3624, 0.9641], ["O", 0.2153, 0.6041, 0.7442], ["O", 0.494, 0.0252, 0.6197], ["O", 0.5048, 0.0099, 0.9674], ["O", 0.0595, 0.9929, 0.779], ["Ga", 0.3857, 0.8713, 0.6867], ["La", 0.6096, 0.2334, 0.7036], ["Ga", 0.5044, 0.0022, 0.7555], ["O", 0.1666, 0.313, 0.6209], ["Ga", 0.0063, 0.6913, 0.9489], ["N", 0.8283, 0.6617, 0.9615], ["O", 0.8246, 0.9448, 0.6698], ["O", 0.1111, 0.7994, 0.7364], ["O", 0.9561, 0.6652, 0.8568], ["O", 0.2774, 0.2362, 0.7511], ["Ga", 0.0171, 0.4501, 0.7395], ["Ga", 0.6578, 0.5003, 0.9463], ["Ga", 0.4477, 0.4044, 0.7443], ["O", 0.7489, 0.0154, 0.7952], ["O", 0.4922, 0.5504, 0.7705], ["O", 0.3163, 0.0705, 0.9123], ["O", 0.343, 0.001, 0.7756], ["O", 0.4883, 0.485, 0.6216], ["N", 0.9221, 0.432, 0.7748], ["N", 0.4394, 0.8161, 0.7716], ["Ga", 0.0125, 0.8488, 0.8418], ["O", 0.7143, 0.6348, 0.6696], ["O", 0.4382, 0.6316, 0.9146], ["Ga", 0.0942, 0.6343, 0.8808], ["O", 0.9892, 0.227, 0.8758], ["Ga", 0.791, 0.5055, 0.7618], ["Ga", 0.2502, 0.3546, 0.8214], ["Ga", 0.8093, 0.2162, 0.7818], ["O", 0.064, 0.742, 0.912], ["O", 0.4953, 0.487, 0.9654], ["O", 0.4403, 0.9837, 0.7194], ["O", 0.2399, 0.8287, 0.8686]]}, "structure_after_r2scan": {"lattice_angstrom": [[9.228, 5.328, 0.0], [-9.228, 5.328, 0.0], [0.0, 0.0, 46.738]], "sites_fractional": [["Si", 0.0059, 0.5001, 0.5888], ["Si", 0.1659, 0.8311, 0.586], ["Si", 0.9982, 0.9945, 0.5882], ["Si", 0.1661, 0.3284, 0.586], ["Si", 0.336, 0.6704, 0.5865], ["Si", 0.333, 0.1701, 0.5848], ["Si", 0.4982, 0.4986, 0.5861], ["Si", 0.6652, 0.8313, 0.5873], ["Si", 0.4997, 0.0024, 0.5844], ["Si", 0.6676, 0.3331, 0.5872], ["Si", 0.8341, 0.6665, 0.5861], ["Si", 0.8306, 0.1621, 0.5854], ["C", 0.1672, 0.6658, 0.5731], ["C", 0.3316, 0.0006, 0.5724], ["C", 0.1637, 0.1622, 0.5726], ["C", 0.3323, 0.4998, 0.5735], ["C", 0.5017, 0.8354, 0.5729], ["C", 0.5012, 0.3342, 0.5725], ["C", 0.6659, 0.6653, 0.5732], ["C", 0.8334, 0.997, 0.5735], ["C", 0.6672, 0.1675, 0.5723], ["C", 0.8368, 0.4999, 0.5743], ["C", 0.9998, 0.8316, 0.5732], ["C", 0.9994, 0.3312, 0.5739], ["Si", 0.1661, 0.666, 0.5328], ["Si", 0.3326, 1.0, 0.5322], ["Si", 0.1654, 0.1652, 0.5325], ["Si", 0.3331, 0.4999, 0.5328], ["Si", 0.5005, 0.8337, 0.5325], ["Si", 0.5005, 0.3337, 0.5324], ["Si", 0.6663, 0.6663, 0.5327], ["Si", 0.8336, 0.9991, 0.5329], ["Si", 0.6669, 0.1672, 0.5322], ["Si", 0.8344, 0.5, 0.5332], ["Si", 0.9998, 0.8331, 0.5327], ["Si", 0.9999, 0.3333, 0.533], ["C", 0.1667, 0.5, 0.5191], ["C", 0.3333, 0.8333, 0.5191], ["C", 0.1667, 1.0, 0.5191], ["C", 0.3333, 0.3333, 0.5191], ["C", 0.5, 0.6667, 0.5191], ["C", 0.5, 0.1667, 0.5191], ["C", 0.6667, 0.5, 0.5191], ["C", 0.8333, 0.8333, 0.5191], ["C", 0.6667, 1.0, 0.5191], ["C", 0.8333, 0.3333, 0.5191], ["C", 0.0, 0.6667, 0.5191], ["C", 0.0, 0.1667, 0.5191], ["Si", 0.1667, 0.5, 0.4786], ["Si", 0.3333, 0.8333, 0.4786], ["Si", 0.1667, 1.0, 0.4786], ["Si", 0.3333, 0.3333, 0.4786], ["Si", 0.5, 0.6667, 0.4786], ["Si", 0.5, 0.1667, 0.4786], ["Si", 0.6667, 0.5, 0.4786], ["Si", 0.8333, 0.8333, 0.4786], ["Si", 0.6667, 1.0, 0.4786], ["Si", 0.8333, 0.3333, 0.4786], ["Si", 0.0, 0.6667, 0.4786], ["Si", 0.0, 0.1667, 0.4786], ["C", 0.1667, 0.6667, 0.4651], ["C", 0.3333, 0.0, 0.4651], ["C", 0.1667, 0.1667, 0.4651], ["C", 0.3333, 0.5, 0.4651], ["C", 0.5, 0.8333, 0.4651], ["C", 0.5, 0.3333, 0.4651], ["C", 0.6667, 0.6667, 0.4651], ["C", 0.8333, 0.0, 0.4651], ["C", 0.6667, 0.1667, 0.4651], ["C", 0.8333, 0.5, 0.4651], ["C", 0.0, 0.8333, 0.4651], ["C", 0.0, 0.3333, 0.4651], ["Si", 0.1667, 0.6667, 0.4247], ["Si", 0.3333, 0.0, 0.4247], ["Si", 0.1667, 0.1667, 0.4247], ["Si", 0.3333, 0.5, 0.4247], ["Si", 0.5, 0.8333, 0.4247], ["Si", 0.5, 0.3333, 0.4247], ["Si", 0.6667, 0.6667, 0.4247], ["Si", 0.8333, 0.0, 0.4247], ["Si", 0.6667, 0.1667, 0.4247], ["Si", 0.8333, 0.5, 0.4247], ["Si", 0.0, 0.8333, 0.4247], ["Si", 0.0, 0.3333, 0.4247], ["C", 1.0, 0.5, 0.4114], ["C", 0.1667, 0.8333, 0.4114], ["C", 0.0, 0.0, 0.4114], ["C", 0.1667, 0.3333, 0.4114], ["C", 0.3333, 0.6667, 0.4114], ["C", 0.3333, 0.1667, 0.4114], ["C", 0.5, 0.5, 0.4114], ["C", 0.6667, 0.8333, 0.4114], ["C", 0.5, 1.0, 0.4114], ["C", 0.6667, 0.3333, 0.4114], ["C", 0.8333, 0.6667, 0.4114], ["C", 0.8333, 0.1667, 0.4114], ["Si", 1.0, 0.5, 0.3709], ["Si", 0.1667, 0.8333, 0.3709], ["Si", 0.0, 0.0, 0.3709], ["Si", 0.1667, 0.3333, 0.3709], ["Si", 0.3333, 0.6667, 0.3709], ["Si", 0.3333, 0.1667, 0.3709], ["Si", 0.5, 0.5, 0.3709], ["Si", 0.6667, 0.8333, 0.3709], ["Si", 0.5, 1.0, 0.3709], ["Si", 0.6667, 0.3333, 0.3709], ["Si", 0.8333, 0.6667, 0.3709], ["Si", 0.8333, 0.1667, 0.3709], ["C", 0.1667, 0.6667, 0.3574], ["C", 0.3333, 0.0, 0.3574], ["C", 0.1667, 0.1667, 0.3574], ["C", 0.3333, 0.5, 0.3574], ["C", 0.5, 0.8333, 0.3574], ["C", 0.5, 0.3333, 0.3574], ["C", 0.6667, 0.6667, 0.3574], ["C", 0.8333, 0.0, 0.3574], ["C", 0.6667, 0.1667, 0.3574], ["C", 0.8333, 0.5, 0.3574], ["C", 0.0, 0.8333, 0.3574], ["C", 0.0, 0.3333, 0.3574], ["H", 0.1667, 0.6667, 0.3345], ["H", 0.3333, 0.0, 0.3345], ["H", 0.1667, 0.1667, 0.3345], ["H", 0.3333, 0.5, 0.3345], ["H", 0.5, 0.8333, 0.3345], ["H", 0.5, 0.3333, 0.3345], ["H", 0.6667, 0.6667, 0.3345], ["H", 0.8333, 0.0, 0.3345], ["H", 0.6667, 0.1667, 0.3345], ["H", 0.8333, 0.5, 0.3345], ["H", 0.0, 0.8333, 0.3345], ["H", 0.0, 0.3333, 0.3345], ["Si", 0.9988, 0.5029, 0.9999], ["Si", 0.1701, 0.8369, 0.0013], ["Si", 0.0013, 0.0015, 0.999], ["Si", 0.165, 0.3385, 0.9989], ["Si", 0.3326, 0.6658, 0.0002], ["Si", 0.3357, 0.1687, 0.9992], ["Si", 0.4974, 0.4977, 0.0003], ["Si", 0.6617, 0.8307, 0.9994], ["Si", 0.5022, 0.0026, 0.0018], ["Si", 0.6694, 0.3339, 0.9993], ["Si", 0.8288, 0.6653, 0.9984], ["Si", 0.8335, 0.1671, 0.0018], ["C", 0.1671, 0.6678, 0.0132], ["C", 0.3339, 0.0027, 0.0139], ["C", 0.1682, 0.1701, 0.0117], ["C", 0.3326, 0.5005, 0.0134], ["C", 0.4975, 0.8325, 0.0137], ["C", 0.5012, 0.3325, 0.0131], ["C", 0.6646, 0.6658, 0.013], ["C", 0.8328, 0.9983, 0.0134], ["C", 0.6682, 0.1687, 0.0141], ["C", 0.8329, 0.5015, 0.0134], ["C", 0.9998, 0.8332, 0.0122], ["C", 0.9992, 0.3362, 0.0135], ["Si", 0.1666, 0.6665, 0.0539], ["Si", 0.3332, 0.0007, 0.0542], ["Si", 0.1671, 0.1675, 0.0531], ["Si", 0.3332, 0.5, 0.0538], ["Si", 0.4995, 0.8326, 0.054], ["Si", 0.5003, 0.3329, 0.0536], ["Si", 0.6665, 0.6664, 0.0535], ["Si", 0.8331, 0.9991, 0.0537], ["Si", 0.6671, 0.1676, 0.0542], ["Si", 0.833, 0.5001, 0.0536], ["Si", 0.9993, 0.8328, 0.0534], ["Si", 0.9999, 0.3341, 0.0539], ["C", 0.1667, 0.5, 0.0672], ["C", 0.3333, 0.8333, 0.0672], ["C", 0.1667, 1.0, 0.0672], ["C", 0.3333, 0.3333, 0.0672], ["C", 0.5, 0.6667, 0.0672], ["C", 0.5, 0.1667, 0.0672], ["C", 0.6667, 0.5, 0.0672], ["C", 0.8333, 0.8333, 0.0672], ["C", 0.6667, 1.0, 0.0672], ["C", 0.8333, 0.3333, 0.0672], ["C", 0.0, 0.6667, 0.0672], ["C", 0.0, 0.1667, 0.0672], ["Si", 0.1667, 0.5, 0.1077], ["Si", 0.3333, 0.8333, 0.1077], ["Si", 0.1667, 1.0, 0.1077], ["Si", 0.3333, 0.3333, 0.1077], ["Si", 0.5, 0.6667, 0.1077], ["Si", 0.5, 0.1667, 0.1077], ["Si", 0.6667, 0.5, 0.1077], ["Si", 0.8333, 0.8333, 0.1077], ["Si", 0.6667, 1.0, 0.1077], ["Si", 0.8333, 0.3333, 0.1077], ["Si", 0.0, 0.6667, 0.1077], ["Si", 0.0, 0.1667, 0.1077], ["C", 0.1667, 0.6667, 0.1212], ["C", 0.3333, 0.0, 0.1212], ["C", 0.1667, 0.1667, 0.1212], ["C", 0.3333, 0.5, 0.1212], ["C", 0.5, 0.8333, 0.1212], ["C", 0.5, 0.3333, 0.1212], ["C", 0.6667, 0.6667, 0.1212], ["C", 0.8333, 0.0, 0.1212], ["C", 0.6667, 0.1667, 0.1212], ["C", 0.8333, 0.5, 0.1212], ["C", 0.0, 0.8333, 0.1212], ["C", 0.0, 0.3333, 0.1212], ["Si", 0.1667, 0.6667, 0.1616], ["Si", 0.3333, 0.0, 0.1616], ["Si", 0.1667, 0.1667, 0.1616], ["Si", 0.3333, 0.5, 0.1616], ["Si", 0.5, 0.8333, 0.1616], ["Si", 0.5, 0.3333, 0.1616], ["Si", 0.6667, 0.6667, 0.1616], ["Si", 0.8333, 0.0, 0.1616], ["Si", 0.6667, 0.1667, 0.1616], ["Si", 0.8333, 0.5, 0.1616], ["Si", 0.0, 0.8333, 0.1616], ["Si", 0.0, 0.3333, 0.1616], ["C", 1.0, 0.5, 0.175], ["C", 0.1667, 0.8333, 0.175], ["C", 0.0, 0.0, 0.175], ["C", 0.1667, 0.3333, 0.175], ["C", 0.3333, 0.6667, 0.175], ["C", 0.3333, 0.1667, 0.175], ["C", 0.5, 0.5, 0.175], ["C", 0.6667, 0.8333, 0.175], ["C", 0.5, 1.0, 0.175], ["C", 0.6667, 0.3333, 0.175], ["C", 0.8333, 0.6667, 0.175], ["C", 0.8333, 0.1667, 0.175], ["Si", 1.0, 0.5, 0.2155], ["Si", 0.1667, 0.8333, 0.2155], ["Si", 0.0, 0.0, 0.2155], ["Si", 0.1667, 0.3333, 0.2155], ["Si", 0.3333, 0.6667, 0.2155], ["Si", 0.3333, 0.1667, 0.2155], ["Si", 0.5, 0.5, 0.2155], ["Si", 0.6667, 0.8333, 0.2155], ["Si", 0.5, 1.0, 0.2155], ["Si", 0.6667, 0.3333, 0.2155], ["Si", 0.8333, 0.6667, 0.2155], ["Si", 0.8333, 0.1667, 0.2155], ["C", 0.1667, 0.6667, 0.229], ["C", 0.3333, 0.0, 0.229], ["C", 0.1667, 0.1667, 0.229], ["C", 0.3333, 0.5, 0.229], ["C", 0.5, 0.8333, 0.229], ["C", 0.5, 0.3333, 0.229], ["C", 0.6667, 0.6667, 0.229], ["C", 0.8333, 0.0, 0.229], ["C", 0.6667, 0.1667, 0.229], ["C", 0.8333, 0.5, 0.229], ["C", 0.0, 0.8333, 0.229], ["C", 0.0, 0.3333, 0.229], ["H", 0.1667, 0.6667, 0.2519], ["H", 0.3333, 0.0, 0.2519], ["H", 0.1667, 0.1667, 0.2519], ["H", 0.3333, 0.5, 0.2519], ["H", 0.5, 0.8333, 0.2519], ["H", 0.5, 0.3333, 0.2519], ["H", 0.6667, 0.6667, 0.2519], ["H", 0.8333, 0.0, 0.2519], ["H", 0.6667, 0.1667, 0.2519], ["H", 0.8333, 0.5, 0.2519], ["H", 0.0, 0.8333, 0.2519], ["H", 0.0, 0.3333, 0.2519], ["O", 0.2686, 0.5147, 0.8001], ["O", 0.2395, 0.4558, 0.6642], ["O", 0.6796, 0.3404, 0.9638], ["O", 0.1882, 0.1867, 0.672], ["O", 0.0721, 0.482, 0.8446], ["O", 0.3715, 0.2795, 0.8134], ["Ga", 0.3534, 0.9771, 0.9452], ["La", 0.7292, 0.4357, 0.8486], ["O", 0.0696, 0.237, 0.8197], ["Ga", 0.4005, 0.6447, 0.7727], ["Ga", 0.1612, 0.9036, 0.8941], ["O", 0.1251, 0.3794, 0.7183], ["Ga", 0.8291, 0.9928, 0.9514], ["O", 0.4918, 0.9504, 0.8344], ["O", 0.5054, 0.7036, 0.6805], ["O", 0.983, 0.2016, 0.7625], ["Ga", 0.4868, 0.5086, 0.8921], ["O", 0.7373, 0.9313, 0.8643], ["O", 0.5698, 0.9871, 0.6681], ["O", 0.9949, 0.003, 0.964], ["Ga", 0.2959, 0.8762, 0.8307], ["O", 0.8564, 0.8158, 0.8218], ["O", 0.4964, 0.3805, 0.6708], ["Ga", 0.5896, 0.9088, 0.8063], ["O", 0.024, 0.8252, 0.68], ["O", 0.9402, 0.533, 0.7205], ["N", 0.1135, 0.4862, 0.9061], ["O", 0.4271, 0.5041, 0.7172], ["O", 0.3423, 0.1538, 0.9634], ["Ga", 0.1301, 0.2271, 0.7374], ["O", 0.1779, 0.8404, 0.9649], ["Ga", 0.9438, 0.28, 0.8426], ["O", 0.0027, 0.5184, 0.9641], ["O", 0.3318, 0.1732, 0.6208], ["O", 0.8511, 0.7256, 0.7604], ["Ga", 0.6617, 0.4873, 0.6403], ["La", 0.5856, 0.0227, 0.8823], ["Ga", 0.6744, 0.1744, 0.6403], ["O", 0.2504, 0.3218, 0.9157], ["O", 0.1768, 0.8401, 0.6212], ["O", 0.8135, 0.1495, 0.6207], ["Ga", 0.6985, 0.7645, 0.8471], ["O", 0.6464, 0.4262, 0.74], ["Ga", 0.1998, 0.5919, 0.6453], ["Ga", 0.6338, 0.8607, 0.6582], ["O", 0.9916, 0.9807, 0.6235], ["O", 0.5924, 0.7387, 0.8144], ["O", 0.6901, 0.1942, 0.7552], ["Ga", 0.5595, 0.5669, 0.6866], ["O", 0.0303, 0.5015, 0.624], ["Ga", 0.1015, 0.5352, 0.8058], ["N", 0.6693, 0.3322, 0.624], ["Ga", 0.3249, 0.0077, 0.6344], ["O", 0.7969, 0.2719, 0.8217], ["Ga", 0.7133, 0.6793, 0.7914], ["Ga", 0.0196, 0.8889, 0.7487], ["O", 0.3251, 0.0175, 0.6739], ["Ga", 0.37, 0.2548, 0.9288], ["Ga", 0.326, 0.3317, 0.6456], ["Ga", 0.9104, 0.0221, 0.8847], ["O", 0.1873, 0.7351, 0.8028], ["O", 0.6408, 0.5985, 0.8658], ["Ga", 0.2629, 0.8086, 0.7657], ["O", 0.0759, 0.0404, 0.7222], ["Ga", 0.4966, 0.7811, 0.9409], ["N", 0.2325, 0.6944, 0.6848], ["Ga", 0.0693, 0.702, 0.7011], ["O", 0.4392, 0.8917, 0.9193], ["Ga", 0.1568, 0.0194, 0.6869], ["Ga", 0.2982, 0.5561, 0.6984], ["Ga", 0.8807, 0.8155, 0.6498], ["Ga", 0.2528, 0.4967, 0.9371], ["Ga", 0.9694, 0.0871, 0.7939], ["O", 0.8356, 0.1634, 0.9666], ["N", 0.5507, 0.3958, 0.9122], ["O", 0.348, 0.688, 0.6211], ["N", 0.6587, 0.8363, 0.9627], ["Ga", 0.2797, 0.1255, 0.7897], ["O", 0.7907, 0.2565, 0.6739], ["O", 0.3288, 0.4349, 0.8613], ["O", 0.1931, 0.9707, 0.8287], ["O", 0.828, 0.6644, 0.6216], ["La", 0.867, 0.3188, 0.9298], ["O", 0.8226, 0.054, 0.9151], ["Ga", 0.1712, 0.3715, 0.8855], ["O", 0.7479, 0.2687, 0.8826], ["O", 0.3325, 0.6631, 0.9641], ["La", 0.9824, 0.1987, 0.658], ["O", 0.0176, 0.9325, 0.8772], ["O", 0.6619, 0.8197, 0.6218], ["O", 0.7346, 0.5205, 0.7999], ["O", 0.1571, 0.3577, 0.9646], ["O", 0.2484, 0.6321, 0.7482], ["O", 0.4964, 0.0243, 0.6197], ["O", 0.5042, 0.0092, 0.9673], ["O", 0.0776, 0.0088, 0.7812], ["Ga", 0.3947, 0.8927, 0.6874], ["La", 0.6356, 0.2598, 0.7035], ["Ga", 0.5214, 0.0257, 0.7561], ["O", 0.1687, 0.311, 0.6206], ["Ga", 0.0033, 0.6873, 0.949], ["N", 0.8249, 0.6575, 0.961], ["O", 0.8259, 0.9361, 0.6696], ["O", 0.1373, 0.8155, 0.7377], ["O", 0.9556, 0.646, 0.8559], ["O", 0.3021, 0.2607, 0.7556], ["Ga", 0.0569, 0.4765, 0.7408], ["Ga", 0.6522, 0.4934, 0.9466], ["Ga", 0.477, 0.4257, 0.7477], ["O", 0.7794, 0.0422, 0.7975], ["O", 0.5352, 0.5865, 0.7701], ["O", 0.3098, 0.057, 0.9125], ["O", 0.3582, 0.0173, 0.7766], ["O", 0.4947, 0.485, 0.6217], ["N", 0.9554, 0.4538, 0.7757], ["N", 0.4707, 0.847, 0.7735], ["Ga", 0.0117, 0.8303, 0.8412], ["O", 0.7371, 0.6269, 0.6709], ["O", 0.4347, 0.6202, 0.9151], ["Ga", 0.0967, 0.6177, 0.88], ["O", 0.9999, 0.2119, 0.8731], ["Ga", 0.819, 0.5234, 0.7627], ["Ga", 0.2765, 0.3731, 0.8233], ["Ga", 0.8319, 0.2431, 0.782], ["O", 0.0589, 0.7246, 0.9115], ["O", 0.4928, 0.4854, 0.9654], ["O", 0.4629, 0.0108, 0.7194], ["O", 0.2401, 0.8144, 0.8691]]}, "definitions": "The barrier for holes is the channel's valence edge less the insulator's, and that for electrons is the insulator's conduction edge less the channel's. By our own rule, the glass's valence edge passes over one filled level for every 20 anions, which in oxides usually puts it 0.2 to 0.7 eV under the highest, and with nitrogen can put it further. Its conduction edge passes over up to as many empty levels that are spread over fewer than ten atoms.", "run_times": ["r²SCAN and HSE06 on the channel's crystal (8 atoms): 8 s on 16 vCPUs (Intel Xeon).", "melt, quench and vibrations of the glass with PET-MAD, 6 runs (119 atoms): 1,901 to 2,742 s each on 4 vCPUs (AMD EPYC).", "r²SCAN relaxation of the glass in the DFT code, 6 runs (119 atoms): 201 to 682 s each on 16 vCPUs (AMD EPYC, Intel Xeon).", "levels of the glass in the DFT code, once with HSE06 and twice with dielectric-dependent PBE0, 6 runs (119 atoms): 408 to 1,055 s each on 16 vCPUs (AMD EPYC, Intel Xeon).", "melt and quench of the insulator on the channel with PET-MAD, 10 runs (296 atoms): 1,082 to 1,491 s each on 16 vCPUs (AMD EPYC).", "r²SCAN relaxation of the stack in the DFT code, 10 runs (392 atoms): 239 to 1,221 s each on 16 vCPUs (AMD EPYC, Intel Xeon)."]}